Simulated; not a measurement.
{"formula": "ScHf2Ga9", "space_group": "P4/mmm", "property": "optical response and colour of a metal", "method": {"name": "r²SCAN", "program": "dft", "known_error": "In our tests on 21 metals, its reflectance near 633 nm missed the measured one by 4 percentage points in the median, but by 19 to 28 in copper, TiN and AuAl₂, and in an earlier test by 38 in VN."}, "notes": ["The spectrum is that of independent particles, without local fields or spin–orbit coupling. The free electrons' damping isn't calculated, but taken as 0.1 eV. The transitions between bands are smeared by 0.1 eV, and their lifetimes, which would smooth peaks and dips, are left out.", "A reflectance is a flat surface's at normal incidence, and the colour is that of its mirror reflection in daylight. They and ε are means over polarisations. The film is free-standing and has that mean ε, and the sunlight is AM1.5G. The sphere is far smaller than the wavelength, and a value for a range is a mean over photon energy. The dip is the lowest clear local minimum from 390 to 750 nm, and its place is only rough.", "The lowest plasmon is taken as the first energy at which ε₁ rises through zero with an ε₂ under 2, or under 5 if that zero is sharp. The strongest peak of energy loss can lie far higher. Over 8 eV ε₁ often grazes zero, so the plasmon can be many eV wide, and another zero could have counted. Its energy hasn't been tested against measurement."], "values": {"unscreened_plasma_energy_of_free_electrons_eV": 6.59, "polarisation_of_plasmon_and_onset": "none, as they are those of the mean ε", "lowest_plasmon_eV": 15.07, "interband_onset_eV": null, "reflectance_percent": {"450 nm": 64, "550 nm": 59, "633 nm": 59, "650 nm": 60}, "permittivity_at_633_nm": {"ε1": -4.5, "ε2": 21}, "dip_in_reflectance": {"wavelength_nm": 600, "reflectance_percent": 57}, "interband_ε2": {"0.5 eV": 126, "0.75 eV": 52, "1 eV": 31, "1.25 eV": 25, "1.5 eV": 20, "2 eV": 20, "3 eV": 17, "5 eV": 12}, "plasmonic_quality_−ε1/ε2_at_633_nm": 0.22, "colour_CIELAB": {"L*": 81, "a*": 0, "b*": -4, "C*": 4}, "sunlight_absorbed_by_an_opaque_piece_percent": 29, "daylight_through_a_10_nm_film_percent": 18, "width_of_hyperbolic_range_eV": 0.0, "absorption_of_a_small_sphere_in_water_um2_per_um3": {"400 to 700 nm": 12, "700 to 1350 nm": 3.9}, "mean_interband_ε2_from_800_to_2500_nm": 42}, "structure": {"cell": {"a": 4.063, "c": 12.201}, "sites": [["Sc", "1a", 0, 0, 0], ["Hf", "2g", 0, 0, 0.3342], ["Ga", "1c", 0.5, 0.5, 0], ["Ga", "2e", 0, 0.5, 0.5], ["Ga", "2h", 0.5, 0.5, 0.3326], ["Ga", "4i", 0, 0.5, 0.1658]], "relaxed_in": "r²SCAN", "starting_structure": "a calculated one from the Alexandria database"}, "ground_state": {"method": "r²SCAN", "program": "dft", "energy_above_hull_meV_per_atom": 24, "magnetic_order": "none"}, "notes_on_the_results": {"notes": ["With the transitions between bands, the lowest plasmon lies at 15.07 eV, where the mean ε₁ rises through zero and ε₂, with the free electrons' part, is 0.29.", "Up to 8 eV, the mean ε₂ of the transitions between bands has a local peak of 25 at 2.4 eV. It is already over 1 at 0.3 eV, the lowest energy that is looked at, so no onset is given. A clear window, in which it stays under 1 just above the plasmon, is looked for only where the plasmon lies under 5 eV.", "The absorption of a small sphere of it in water has no strong, clear peak between 0.5 and 5 eV, but rises to 44 μm² per μm³ by 5 eV. The sphere's plasmon needs ε₁ near −3.5 and a small ε₂."]}, "run_times": {"this_property": ["r²SCAN single point with independent-particle optics (12 atoms, 288 k-points, 167 bands, k·p interpolation between the k-points): 2.6 min on 4 vCPUs (AMD EPYC)."]}}